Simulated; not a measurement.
{"material": "amorphous Si₇₈Zr₂₂ oxynitride with 63% N", "family": "silicate glasses and oxynitrides", "design": {"base": "Si", "second": "Zr", "second_percent": 22, "third": null, "third_percent": 0, "fourth": null, "fourth_percent": 0, "nitrogen": 63}, "nominal_atomic_percent": {"N": 38.01, "O": 22.32, "Si": 30.94, "Zr": 8.73}, "method": "One cell of this glass, which learned potentials quenched from the melt and DFT then relaxed. One cell's values scatter about the glass's. Springs kept the hot anions from pairing. So fast a quench leaves more disorder than a real glass has, and the composition may really crystallise or unmix. VASP then calculated the cells in r²SCAN+rVV10 at one k-point, without spin. A cell counts as relaxed if no force is over 0.15 eV/Å. A learned potential proposes how the ions follow a strain or a field, and directions in which it slides are pinned. That can leave one cell's modulus a fifth too high. The moduli are Voigt's averages, an upper bound. Neighbours are counted within 1.32 times the cation's usual distance to its three nearest anions, and their means are over the cations. The mean bond length averages each kind of bond's median. The formation energy is from the elements' crystals and molecules, whose runs had their own cutoff and k-meshes, with no correction. The electrons' responses are plain r²SCAN's. The spectrum is of independent electrons on a finer mesh, with the empty bands raised by HSE06's shift. Tauc's line is fitted where α is 30,000 to 200,000 per cm, and no gap is given where it ends well below the cells' lowest transitions. The index is at 633 nm, from ε∞ in a finite field, with that spectrum's dispersion.", "check_against_measurements": {"summary": "Against measurements on dense films and bulk glasses of oxides and oxynitrides, this method's mean error, and its root-mean-square error in a change, were: density 1% low and 5% (45 cases); Young's modulus 18% low and 21% (29 cases); index 1% high and 3% (34 cases); dielectric constant κ 3% low and 37% (76 cases); Tauc gap 13% low and 23% (31 cases, and 1 with no value). Over amorphous materials of all sorts, they were 1% high and 2% for 50 bond lengths, and 1% high and 13% for 53 coordination numbers. No formation energy or thermal conductivity was compared.", "properties": {"density": {"bar": "met", "least_change_taken_as_resolved": "12%"}, "Young's modulus": {"bar": "missed, with an error in a change of 21% (23% among films), against a bar of 11% and 64% for predicting no change", "least_change_taken_as_resolved": "26%"}, "refractive index": {"bar": "missed, with an error in a change of 4.1% among films, against a bar of 3.5% and 19% for predicting no change", "least_change_taken_as_resolved": "7%"}, "dielectric constant κ": {"bar": "missed, with an error in a change of 37% (45% among films), against a bar of 15% and 90% for predicting no change", "least_change_taken_as_resolved": "45%"}, "Tauc gap": {"bar": "missed, with an error in a change of 23%, against a bar of 9% and 39% for predicting no change", "least_change_taken_as_resolved": "26%"}, "mean bond length": {"bar": "missed, with an error in a change of 2.7% among films, against a bar of 2% and 22% for predicting no change", "least_change_taken_as_resolved": "4%"}, "mean coordination number": {"bar": "missed, with an error in a change of 13% (15% among films), against a bar of 10% and 69% for predicting no change", "least_change_taken_as_resolved": "17%"}}}, "atoms_in_the_cell": {"N": 38, "O": 21, "Si": 31, "Zr": 8}, "density_g_per_cm3": 3.393, "youngs_modulus_gpa": 155.061, "mean_coordination": 4.282, "mean_bond_length_angstrom": 1.818, "formation_energy_ev_per_atom": -1.777, "bulk_modulus_gpa": 106.848, "shear_modulus_gpa": 61.624, "failures": [], "structure_from_the_learned_potential": {"cubic_cell_side_angstrom": 10.653, "positions_angstrom": {"N": [[1.288, 1.847, 7.746], [7.202, 1.291, 0.842], [5.307, 3.44, 7.182], [2.382, 9.981, 7.055], [7.723, 5.122, 0.76], [8.746, 9.397, 5.598], [9.113, 6.938, 4.846], [6.927, 5.145, 3.704], [10.256, 9.42, 8.305], [1.013, 8.3, 10.518], [6.238, 7.301, 9.23], [2.165, 0.235, 10.01], [5.672, 3.461, 1.877], [4.32, 3.248, 4.502], [4.309, 1.37, 0.551], [2.348, 1.223, 5.012], [9.055, 4.654, 9.218], [2.65, 8.257, 4.456], [9.165, 0.975, 3.971], [8.026, 8.127, 7.608], [10.389, 4.583, 6.547], [9.328, 1.332, 9.953], [6.423, 7.64, 4.69], [0.088, 5.684, 0.368], [1.702, 5.694, 4.691], [0.24, 2.765, 3.131], [4.58, 5.833, 5.471], [3.624, 8.669, 9.374], [4.364, 5.709, 2.881], [9.98, 7.398, 2.142], [3.076, 9.542, 1.565], [10.573, 6.877, 8.023], [7.051, 5.499, 7.028], [2.636, 4.054, 6.68], [8.979, 7.501, 10.143], [0.588, 9.396, 3.083], [4.5, 0.617, 8.463], [2.012, 7.121, 2.116]], "O": [[3.184, 2.852, 9.295], [7.495, 9.746, 9.861], [2.724, 7.26, 6.685], [4.939, 9.006, 7.053], [1.041, 3.167, 0.536], [0.425, 8.4, 5.895], [4.411, 7.11, 0.632], [4.282, 0.824, 3.156], [8.212, 9.025, 3.069], [6.331, 3.024, 9.889], [2.718, 5.234, 0.451], [2.877, 3.552, 2.359], [0.051, 0.491, 5.93], [5.069, 0.924, 5.609], [8.402, 3.246, 2.23], [8.696, 3.372, 4.795], [9.382, 10.077, 1.05], [1.957, 1.204, 2.09], [7.948, 1.158, 6.626], [4.331, 5.819, 8.883], [1.169, 4.409, 8.913]], "Si": [[9.001, 5.828, 10.56], [1.317, 4.645, 10.573], [3.416, 6.256, 1.554], [0.607, 7.139, 1.096], [2.206, 8.717, 2.803], [1.254, 4.712, 5.935], [2.153, 3.24, 8.111], [3.075, 6.642, 5.176], [5.811, 2.192, 0.693], [3.476, 0.547, 1.788], [10.456, 8.003, 9.279], [3.889, 9.739, 8.006], [2.479, 9.27, 10.524], [8.93, 0.417, 5.567], [4.613, 7.257, 9.665], [1.638, 0.791, 6.473], [1.494, 2.799, 2.057], [7.665, 8.209, 9.277], [2.029, 8.618, 6.128], [4.363, 3.945, 2.926], [4.315, 4.14, 5.994], [3.526, 1.27, 9.676], [9.577, 8.502, 6.929], [7.144, 4.416, 2.199], [5.672, 6.214, 4.075], [10.254, 5.236, 8.112], [8.256, 0.212, 0.12], [9.62, 9.039, 2.258], [8.023, 8.267, 4.5], [9.237, 2.61, 3.516], [3.981, 1.541, 4.595]], "Zr": [[6.235, 7.48, 6.871], [0.301, 0.516, 9.067], [6.145, 4.88, 8.698], [8.282, 5.152, 5.465], [5.979, 1.526, 7.2], [0.616, 0.741, 3.824], [0.283, 7.201, 4.069], [8.376, 3.017, 10.608]]}}, "structure_relaxed_by_dft": {"cubic_cell_side_angstrom": 10.65, "positions_angstrom": {"N": [[1.298, 1.866, 7.745], [7.212, 1.291, 0.838], [5.313, 3.446, 7.192], [2.375, 9.982, 7.057], [7.71, 5.117, 0.742], [8.753, 9.398, 5.584], [9.093, 6.94, 4.863], [6.931, 5.147, 3.703], [10.24, 9.415, 8.304], [1.015, 8.28, 10.505], [6.235, 7.28, 9.238], [2.149, 0.238, 10.01], [5.683, 3.453, 1.879], [4.334, 3.245, 4.502], [4.304, 1.358, 0.559], [2.356, 1.228, 5.017], [9.048, 4.646, 9.21], [2.662, 8.243, 4.469], [9.192, 0.972, 3.954], [7.998, 8.177, 7.617], [10.389, 4.564, 6.537], [9.33, 1.323, 9.942], [6.413, 7.652, 4.678], [0.086, 5.68, 0.368], [1.693, 5.689, 4.678], [0.262, 2.781, 3.135], [4.58, 5.835, 5.463], [3.62, 8.676, 9.376], [4.374, 5.698, 2.871], [9.992, 7.402, 2.154], [3.062, 9.536, 1.57], [10.536, 6.877, 7.996], [7.038, 5.506, 7.034], [2.644, 4.059, 6.673], [8.975, 7.49, 10.132], [0.594, 9.379, 3.097], [4.481, 0.624, 8.463], [2.016, 7.11, 2.121]], "O": [[3.176, 2.865, 9.314], [7.479, 9.739, 9.88], [2.69, 7.243, 6.699], [4.92, 8.984, 7.062], [1.039, 3.154, 0.52], [0.418, 8.414, 5.896], [4.407, 7.109, 0.627], [4.288, 0.815, 3.17], [8.218, 9.032, 3.06], [6.323, 3.007, 9.877], [2.713, 5.234, 0.445], [2.896, 3.535, 2.34], [0.052, 0.505, 5.934], [5.067, 0.936, 5.651], [8.422, 3.256, 2.214], [8.713, 3.367, 4.78], [9.409, 10.076, 1.04], [1.953, 1.195, 2.087], [7.967, 1.179, 6.617], [4.32, 5.828, 8.866], [1.169, 4.424, 8.901]], "Si": [[9.0, 5.821, 10.556], [1.311, 4.642, 10.565], [3.418, 6.25, 1.553], [0.614, 7.131, 1.096], [2.209, 8.704, 2.816], [1.253, 4.686, 5.91], [2.165, 3.257, 8.11], [3.065, 6.629, 5.193], [5.808, 2.178, 0.699], [3.484, 0.535, 1.8], [10.448, 7.999, 9.268], [3.878, 9.741, 8.009], [2.466, 9.271, 10.526], [8.94, 0.422, 5.559], [4.603, 7.266, 9.66], [1.642, 0.807, 6.478], [1.504, 2.798, 2.044], [7.653, 8.209, 9.29], [2.027, 8.618, 6.13], [4.375, 3.936, 2.921], [4.324, 4.142, 5.995], [3.509, 1.275, 9.686], [9.561, 8.499, 6.928], [7.146, 4.422, 2.195], [5.67, 6.217, 4.064], [10.236, 5.227, 8.09], [8.26, 0.205, 0.125], [9.636, 9.047, 2.261], [8.015, 8.275, 4.491], [9.252, 2.608, 3.499], [3.994, 1.54, 4.608]], "Zr": [[6.245, 7.493, 6.863], [0.3, 0.512, 9.037], [6.145, 4.902, 8.723], [8.271, 5.132, 5.478], [5.983, 1.54, 7.24], [0.63, 0.751, 3.824], [0.264, 7.199, 4.084], [8.379, 3.002, 10.586]]}}, "run_times": ["melt and quench on the learned potential PET-MAD-S 1.6 (with VASP's single points, to correct its pressure), 6 runs (98 to 103 atoms): 5,703 to 8,272 s each on 4 vCPUs (AMD EPYC).", "r²SCAN+rVV10 relaxation in VASP, 6 runs (98 to 103 atoms): 228 to 589 s each on 16 vCPUs (AMD EPYC, Intel Xeon).", "r²SCAN response to a field in VASP, 4 runs (101 to 103 atoms): 1,649 to 2,301 s each on 16 vCPUs (AMD EPYC).", "r²SCAN+rVV10 force constants in VASP, 4 runs (101 to 103 atoms): 510 to 748 s each on 16 vCPUs (AMD EPYC).", "r²SCAN+rVV10 elastic constants in VASP, 6 runs (98 to 103 atoms): 624 to 1,195 s each on 16 vCPUs (AMD EPYC).", "HSE06 levels in VASP, 4 runs (101 to 103 atoms): 125 to 191 s each on 16 vCPUs (AMD EPYC).", "r²SCAN optical spectrum in VASP, 4 runs (101 to 103 atoms): 521 to 867 s each on 16 vCPUs (AMD EPYC)."]}